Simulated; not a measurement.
{"material": "amorphous Si₉₃Ba₇ oxynitride with 77% N", "nominal_atomic_percent": {"Ba": 2.92, "N": 44.83, "O": 13.39, "Si": 38.86}, "how_its_cells_were_made": "The learned potential PET-MAD-S 1.6 cooled 6 melts of about 100 atoms (starting temperature 3700 to 4400 K) at 82 to 96 K/ps, with its pressure corrected to DFT's, to 45% of their starting temperature, and then to 300 K in a few ps. VASP, in r²SCAN+rVV10 without spin, then relaxed each glass's atoms and volume at 0 K. Springs kept the hot anions from pairing. So fast a quench leaves more disorder than a real glass has, and the composition may really crystallise or unmix.", "cell": "Number 5 of 6. One cell's values scatter about the glass's.", "atoms_in_the_cell": {"Ba": 3, "N": 46, "O": 14, "Si": 40}, "structure": {"method": "A learned potential's quench, last relaxed in r²SCAN+rVV10 by our DFT code.", "cubic_cell_side_angstrom": 10.916, "positions_angstrom": {"Ba": [[9.21, 10.8, 4.52], [8.01, 7.26, 7.12], [5.75, 8.76, 2.45]], "N": [[1.78, 5.86, 2.49], [3.02, 6.31, 5.18], [8.47, 4.8, 0.06], [4.75, 2.2, 10.63], [3.2, 10.73, 0.34], [0.67, 10.61, 7.35], [5.15, 3.98, 3.69], [4.34, 4.22, 6.61], [5.62, 5.98, 8.74], [5.32, 1.9, 5.19], [5.68, 10.51, 0.48], [2.72, 2.57, 4.13], [5.66, 10.77, 6.95], [2.79, 4.79, 10.46], [7.6, 1.97, 10.83], [1.36, 4.26, 6.24], [6.88, 0.56, 9.06], [0.81, 1.44, 0.05], [2.55, 8.92, 6.07], [9.86, 3.87, 6.43], [7.06, 5.82, 2.39], [9.86, 6.22, 2.67], [5.11, 7.98, 6.51], [4.68, 1.38, 2.44], [6.11, 8.8, 8.92], [8.56, 10.12, 7.06], [8.08, 9.84, 10.62], [2.87, 0.74, 6.71], [10.23, 8.46, 8.54], [9.82, 0.46, 9.24], [10.14, 7.97, 0.32], [6.78, 4.34, 6.34], [3.55, 9.57, 8.44], [9.9, 3.05, 10.03], [0.77, 2.38, 8.1], [0.57, 4.07, 1.32], [1.48, 9.48, 10.09], [3.39, 3.63, 1.62], [0.45, 1.77, 5.34], [1.72, 10.66, 4.02], [7.03, 7.24, 10.85], [2.78, 8.48, 3.34], [0.17, 5.09, 8.84], [5.56, 4.8, 0.77], [7.95, 1.88, 6.82], [8.43, 8.23, 2.14]], "O": [[6.0, 3.3, 8.7], [8.42, 4.56, 8.3], [4.35, 10.59, 4.65], [6.82, 10.9, 3.64], [0.83, 10.13, 1.57], [4.4, 6.42, 2.78], [10.77, 4.07, 3.85], [9.47, 2.46, 1.65], [4.21, 7.98, 10.5], [0.05, 8.52, 3.2], [2.61, 5.89, 7.83], [1.41, 7.02, 9.98], [0.61, 1.59, 2.68], [7.99, 7.22, 4.63]], "Si": [[0.29, 8.24, 9.87], [6.45, 10.04, 10.05], [1.51, 10.81, 0.26], [3.9, 2.86, 3.04], [10.1, 7.78, 2.02], [10.0, 10.04, 8.01], [4.56, 0.78, 0.78], [2.84, 5.01, 6.39], [5.63, 7.33, 9.7], [0.19, 2.4, 1.37], [0.28, 3.97, 7.55], [2.95, 9.69, 4.61], [1.81, 5.65, 9.28], [1.53, 1.47, 4.01], [5.46, 3.64, 5.38], [5.51, 0.84, 3.82], [5.66, 4.64, 7.75], [5.48, 5.17, 2.52], [2.31, 10.07, 7.36], [6.23, 2.1, 9.76], [1.17, 1.28, 6.84], [2.15, 4.68, 1.19], [7.37, 0.42, 7.31], [1.35, 9.44, 2.9], [8.74, 3.1, 0.36], [8.37, 0.53, 10.09], [10.87, 1.79, 9.49], [8.4, 8.33, 0.37], [4.25, 3.83, 0.15], [8.23, 3.51, 6.91], [3.24, 9.32, 10.12], [2.92, 6.71, 3.46], [5.11, 9.28, 7.63], [0.19, 5.11, 2.66], [3.59, 7.58, 6.16], [8.26, 6.74, 3.17], [7.09, 5.64, 0.63], [4.49, 0.77, 6.15], [0.15, 3.48, 5.28], [9.51, 4.6, 9.52]]}}, "density": {"method": "The volume that VASP's r²SCAN+rVV10 gave after the learned potential's quench.", "known_error": "It was 4% from the measured density (root mean square) in 45 oxide glasses and dense films.", "g_per_cm3": 3.07}, "thermal_conductivity": {"method": "Calculated by the harmonic theory of Allen and Feldman, in r²SCAN+rVV10 without spin, by our plane-wave PAW DFT code. That relaxed the cell's atoms again at its volume, to 0.003 eV/Å, and found its force constants by perturbation theory, at 500 eV and Γ. They were interpolated to 4×4×4 wavevectors, with the long-ranged forces of the Born charges. A mode's diffusivity sums its couplings to the others by the heat flux, and we gave that sum's delta function a Gaussian's standard deviation of 1.6 meV, which is four spacings of the lower half of the modes. The modes have Bose–Einstein statistics, and the structure is frozen at every temperature. Anharmonicity, the long free paths of sound waves, any electrons' heat and a film's interfaces are left out.", "known_error": "It usually reads low, and it failed its check on films. For about 55 bulk oxide glasses at room temperature, it gave a median 0.8 of the measured value, and 0.65 to 1.1 for eight in ten. About a quarter of those were measured as diffusivities, which we multiplied by our own heat capacities. For 19 oxide and nitride films the median was 0.8 too, but that range was 0.5 to 1.6, and it predicted the changes between one laboratory's films no better than assuming none. In–Zn and In–Ga–Zn oxides read 0.45 to 0.75, and no oxide of Hf or Zr could be checked. Other temperatures are nearly unchecked, and the cold values can be much lower still, as Si₃N₄'s was at 100 K.", "at_300_k_w_per_m_k": 1.11, "along_x_y_and_z_at_300_k_w_per_m_k": [1.19, 1.13, 1.02], "by_temperature_w_per_m_k": {"100 K": 0.402, "150 K": 0.655, "200 K": 0.852, "250 K": 0.999, "300 K": 1.11, "400 K": 1.26, "500 K": 1.35, "600 K": 1.41}}, "dielectric_response": {"method": "Perturbation theory in r²SCAN+rVV10 by our DFT code, on a shifted 2×2×2 mesh, with the ions' part from the harmonic modes at Γ. One soft mode can dominate that part in a cell.", "known_error": "These weren't themselves checked against measurements. In 356 oxide cells both constants were a median 2% above those of a method in VASP, whose static constant erred by about 25% against measured oxides. That one was 1.6 to 1.8 times too high for five of nine films with much La or Zr, and only 0.4 to 0.6 of the four highest measured constants, those of Nb₂O₅, SrTa₂O₆, LaLuO₃ and a bismuth borate.", "electronic_dielectric_constant": 3.56, "static_dielectric_constant": 8.34, "mean_born_charges_e": {"Ba": 2.75, "N": -2.33, "O": -2.03, "Si": 3.18}}, "run_times": ["r²SCAN+rVV10 relaxation, perturbation theory with a field and Allen–Feldman sums in our DFT code (103 atoms): 396 s on 16 vCPUs (AMD EPYC)."]}